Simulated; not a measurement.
{"formula": "LiTaO2", "space_group": "P6_3/mmc", "property": "Raman spectrum", "method": {"name": "harmonic modes at Γ, from force constants, Born charges and Raman tensors by perturbation theory in r²SCAN, with Placzek's formula for a powder's areas at 532 nm and 300 K, off resonance", "program": "The DFT code, with our own scripts for the modes, their symmetries and their areas", "known_error": "In our tests on 40 insulators, half of 110 measured Raman lines were met within 1.4%, and nine in ten within 7%; the line of largest area was the one that is measured strongest in 8 of 10 crystals (whose spectra we took from memory), and no efficiency was set against a measured one."}, "notes": ["Strongest means of largest area. Widths aren't calculated, and a narrow line may stand taller.", "Only a few kinds of bond are examined in naming a mode's motion, so it may also stretch others.", "The values leave out spin–orbit coupling.", "The remaining notes are on the crystal's structure and ground state.", "The gap in r²SCAN is typically 20 to 30% too narrow, by our tests.", "With spin–orbit coupling a gap in r²SCAN is usually too narrow, so it needn't be nearer the real one than the gap without."], "caution": "Some of these results are doubtful; see the notes after them.", "values": {"lines_allowed_by_symmetry": 4, "strongest_line_cm-1": 422, "strongest_line_percent_of_area": 74, "strongest_line_efficiency_1e-9_per_cm_per_sr": 1000, "total_efficiency_1e-9_per_cm_per_sr": 1400, "lines": [{"frequency_cm-1": 54, "symmetry": "E2g", "area_percent_of_strongest": 1, "kinetic_energy_and_motion": "Ta 87%"}, {"frequency_cm-1": 422, "symmetry": "E2g", "area_percent_of_strongest": 100, "kinetic_energy_and_motion": "O 87%; stretches Ta–O"}, {"frequency_cm-1": 426, "symmetry": "E1g", "area_percent_of_strongest": 4, "kinetic_energy_and_motion": "O 100%; stretches Ta–O"}, {"frequency_cm-1": 647, "symmetry": "A1g", "area_percent_of_strongest": 30, "kinetic_energy_and_motion": "O 100%; stretches Ta–O"}], "optical_modes_by_where_symmetry_allows_them": {"Raman": "A1g + E1g + 2E2g", "infrared": "2A2u + 2E1u", "neither Raman nor infrared": "2B1g + 2B2u + 2E2u"}, "mean_electronic_permittivity": 7.37}, "structure": {"cell": {"a": 2.891, "c": 10.48}, "sites": [["Li", "2a", 0, 0, 0], ["Ta", "2c", "1/3", "2/3", 0.25], ["O", "4f", "1/3", "2/3", 0.6227]], "relaxed_in": "r²SCAN", "starting_structure": "a calculated one from the Alexandria database"}, "ground_state": {"method": "r²SCAN", "program": "dft", "energy_above_hull_meV_per_atom": 0, "magnetic_order": "none"}, "notes_on_the_results": {"notes": ["With a least direct gap of only 2.13 eV in r²SCAN, the Raman strengths are rough, and in our test a gap of 1.2 eV gave ZnO the wrong strongest line. They grow fast as a gap narrows, so any error in the gap shows in them, and a laser of 2.33 eV that is near the real gap, or above it, gives other strengths, by resonance.", "A separate calculation of its harmonic spectrum, by frozen waves, found no imaginary mode at its own wavevectors."]}, "run_times": {"this_property": ["r²SCAN DFPT Γ-point phonons, permittivity and Born charges with their ground state (8 atoms, 243 k-points, further k-points of its own for the field's response): 12 s on 16 vCPUs (AMD EPYC).", "r²SCAN DFPT Raman tensors and χ⁽²⁾ with their ground state (8 atoms, 192 k-points, 484-point k-mesh for the density and further k-points of its own for the field's response): 35 s on 16 vCPUs (AMD EPYC).", "Together these used 13 vCPU-minutes."]}}